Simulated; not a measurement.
{"title": "The resistivity that dilute N adds to Pt2Al3", "method": "Plane-wave PAW DFT in our DFT code, at 570 eV with a Fermi–Dirac smearing of 0.1 eV. In a small cell of 90 sites, r²SCAN relaxed each defect from one or more shaken starts with no symmetry, and the lowest end was searched for lower electronic and magnetic states in each functional but LAK, which is run without spin, and only where r²SCAN finds no moment. A moment that gains under 0.01 eV is dropped. That form, and up to two within 0.2 eV of it, were then relaxed with their symmetry held in a large cell of 180 sites at the crystal's own lattice, which chose between them. The resistivity is that of a lone defect in the infinite metal, to all orders in the large cell's self-consistent potential (on 3×3×3 k-points), and is averaged over its equivalent sites and orientations. One at.% is one defect for each 100 of the crystal's atoms. Between the sites, a separate search in that small cell began from the host's own relaxed interstitials, with the guest in the place of a neighbouring host atom. Up to five of its lowest new ends were further starts, and were ranked in the large cell too. One is taken if it's lower by about 0.02 eV or more. At the Al site 1a and the Al site 2d, a separate search in that small cell began with the guest in holes beside the empty site, or in the place of an unlike neighbour that had moved onto it. A few of its lowest new ends were further starts, and were ranked in the large cell too. One is taken if it's lower by about 0.02 eV or more. At the Al site 1a, a lower form of another sort, with the guest well off that site or a host atom off its own, is given separately, as a pair. Its gain is from the final runs, while the energies of the next lowest ends are the relaxations', so the two can differ. PBEsol, RPBE and LAK take the same structure, scaled to their own volume of the crystal. It's the cold, dilute limit, with no phonons, clusters or Kondo effect, and with no spin–orbit coupling unless that is named.", "our tests": "In our r²SCAN tests on about ten symmetric defects in six good metals, a denser mesh or a smearing of 0.04 eV changed the resistivity by at most 2%, and a cell of half the size by at most 4% (or 5% for one very weak scatterer). On 28 impurities' places, about twice as many fresh starts of the same kinds found nothing lower by more than about 0.01 eV, but other kinds of start often did. The functionals' spread is no bound on the error. Every guest between the sites also had a separate search, which began with it in a host atom's place. That found a lower form for about one in twelve, all in compounds, and their records give that form or tell of it. About half of all the guests between the sites also had a wider search in VASP, which led to a form lower than ours for about 4% of them, so some of the rest probably have one too. Where H, B, C, N, O, F, P, S, Cl or Ar stands for a host atom, it was also searched from farther off that site. That found a lower form or pair at about one site in five, as their records say. Other guests had that search only in a few roomy hosts. About 600 of the searched sites also had a wider search in VASP, which led to a still lower form or pair at about 4% of them, so some of the rest probably have one too.", "lab check": "This method passed its lab check on elemental metals. The main method differed from the measured residual resistivities of 67 solutes and vacancies, in 12 elemental metals, by 30% on average, where our limit for passing is 35%. The 6 vacancies were off by a factor of 1.6 on average (5 too high), and the 12 solutes in cobalt by a factor of 1.6 on average (11 too low). The worst was a magnetic solute, too low by a factor of 4.9 in r²SCAN, but within a quarter in three other functionals. The main method differed from 6 less certain values, among them Ru's only two, by a factor of 2.3 on average. We found no measurement for Rh, Ir or a compound.", "host": {"formula": "Pt2Al3", "structure": "space group P-3m1", "space group": "P-3m1 (164)", "a, b and c in r²SCAN, Å": [4.211, 4.211, 5.194]}, "defects": [{"defect": "N as an extra atom that has pushed Pt off its site", "the added resistivity in the dilute limit, in µΩ·cm per at.%, as a mean over directions": {"r²SCAN": 43.8, "PBEsol": 42.6, "RPBE": 42.3, "LAK": 44.6}, "the methods' range, as % of their mean": 5, "that resistivity along each axis, in r²SCAN": {"a": 32.7, "c": 66.1}, "that resistivity from the small cell, in r²SCAN": {"relaxed": 44.1, "relaxed, with spin–orbit coupling": 51.5}, "the relaxed defect, in r²SCAN": {"nearest atoms' distances from it, Å (and those of their sites in the perfect crystal)": ["1 Al at 1.86 (1.92)", "1 Al at 1.91 (1.98)", "1 Al at 1.93 (2.24)", "1 Al at 1.94 (2.25)"], "largest move of a host atom, Å": 3.05, "its distance from the nearest site, which is Pt's, Å": 1.35, "host atoms that moved over 1 Å": ["Pt by 3.05 Å, to 2.50 Å from the nearest site, which is Al's"], "swelling of the crystal at a fixed number of sites, Å³, from the stress": 2.2, "Bader charge, e": -2.47, "host atoms' median Bader charges, e": {"Pt": -3.2}}, "search": {"starts": 8, "of which ended in this form": 1, "next lowest ends, in r²SCAN": [{"eV higher, in the large cell": 0.11, "nearest atoms": {"Al": 4, "Pt": 1}, "shortest distance, Å": 1.89}, {"eV higher, in the small cell": 0.75, "nearest atoms": {"Al": 2}, "shortest distance, Å": 1.8}, {"eV higher, in the small cell": 0.98, "nearest atoms": {"Al": 2}, "shortest distance, Å": 1.8}]}, "doubts": ["Some of these results are doubtful; see the notes after them."], "notes_on_the_results": {"doubts": ["A host atom has moved 3.05 Å from its site, so the method is less reliable for it.", "Spin–orbit coupling, which these values lack, raises the small cell's by 17%."]}}, {"defect": "N beside a vacancy on the Al site 1a", "the added resistivity in the dilute limit, in µΩ·cm per at.%, as a mean over directions": {"r²SCAN": 52.4, "PBEsol": 50.3, "RPBE": 50.8, "LAK": 53.8}, "the methods' range, as % of their mean": 7, "that resistivity along each axis, in r²SCAN": {"a": 36.9, "c": 83.5}, "that resistivity from the small cell, in r²SCAN": {"relaxed": 52.6, "with the host's atoms left on their sites": 46.8, "relaxed, with spin–orbit coupling": 58.9}, "the relaxed defect, in r²SCAN": {"nearest atoms' distances from it, Å (and those of their sites in the perfect crystal)": ["1 Al at 1.84 (1.72)", "2 Al at 1.88 (2.12)", "1 Pt at 2.04 (1.62)"], "largest move of a host atom, Å": 0.42, "distance from the site's middle, Å": 2.44, "swelling of the crystal at a fixed number of sites, Å³, from the stress": 5.4, "Bader charge, e": -2.08, "host atoms' median Bader charges, e": {"Pt": -3.18}}, "search": {"starts": 8, "of which ended in this form": 2, "next lowest ends, in r²SCAN": [{"eV higher, in the small cell": 1.27, "nearest atoms": {"Al": 1, "Pt": 3}, "shortest distance, Å": 1.83}]}, "doubts": ["Some of these results are doubtful; see the notes after them."], "notes_on_the_results": {"doubts": ["In r²SCAN it's only metastable, since the same atoms are 0.26 eV lower as a pair: N at a vacancy of Pt, near Pt on the Al site 1a."]}}, {"defect": "N at a vacancy of Pt, near Pt on the Al site 2d", "the added resistivity in the dilute limit, in µΩ·cm per at.%, as a mean over directions": {"r²SCAN": 54.0, "PBEsol": 52.7, "RPBE": 52.0, "LAK": 54.9}, "the methods' range, as % of their mean": 5, "that resistivity along each axis, in r²SCAN": {"a": 38.6, "c": 84.7}, "that resistivity from the small cell, in r²SCAN": {"relaxed": 55.8, "relaxed, with spin–orbit coupling": 62.8}, "the relaxed defect, in r²SCAN": {"nearest atoms' distances from it, Å (and those of their sites in the perfect crystal)": ["1 Al at 1.89 (1.92)", "1 Al at 1.92 (2.23)", "2 Al at 1.94 (2.11)"], "largest move of a host atom, Å": 2.35, "distance from the site's middle, Å": 3.49, "its distance from the nearest site, which is Pt's, Å": 1.38, "host atoms that moved over 1 Å": ["Pt by 2.35 Å, to 0.27 Å from the nearest site, which is Al's"], "swelling of the crystal at a fixed number of sites, Å³, from the stress": -4.6, "Bader charge, e": -2.43, "host atoms' median Bader charges, e": {"Pt": -3.18}}, "search": {"starts": 8, "of which ended in this form": 1, "next lowest ends, in r²SCAN": [{"eV higher, in the large cell": 0.29, "nearest atoms": {"Al": 4, "Pt": 1}, "shortest distance, Å": 1.94}, {"eV higher, in the small cell": 0.52, "nearest atoms": {"Al": 3, "Pt": 1}, "shortest distance, Å": 1.87}, {"eV higher, in the small cell": 2.03, "nearest atoms": {"Al": 3, "Pt": 1}, "shortest distance, Å": 1.89}]}}, {"defect": "N bound to a vacancy on the Pt site", "the added resistivity in the dilute limit, in µΩ·cm per at.%, as a mean over directions": {"r²SCAN": 34.3, "PBEsol": 33.2, "RPBE": 33.1, "LAK": 34.9}, "the methods' range, as % of their mean": 5, "that resistivity along each axis, in r²SCAN": {"a": 25.8, "c": 51.2}, "that resistivity from the small cell, in r²SCAN": {"relaxed": 35.0, "with the host's atoms left on their sites": 44.6, "relaxed, with spin–orbit coupling": 39.2}, "the relaxed defect, in r²SCAN": {"nearest atoms' distances from it, Å (and those of their sites in the perfect crystal)": ["1 Al at 1.85 (1.82)", "1 Al at 1.95 (2.36)", "2 Al at 1.97 (2.14)"], "largest move of a host atom, Å": 0.41, "distance from the site's middle, Å": 1.23, "swelling of the crystal at a fixed number of sites, Å³, from the stress": -2.9, "Bader charge, e": -2.49, "host atoms' median Bader charges, e": {"Pt": -3.19}}, "search": {"starts": 11, "of which ended in this form": 1, "next lowest ends, in r²SCAN": [{"eV higher, in the large cell": 0.08, "nearest atoms": {"Al": 4}, "shortest distance, Å": 1.83}, {"eV higher, in the small cell": 0.29, "nearest atoms": {"Al": 4}, "shortest distance, Å": 1.86}, {"eV higher, in the small cell": 0.51, "nearest atoms": {"Al": 4}, "shortest distance, Å": 1.84}]}}], "lower pairs": [{"defect": "N at a vacancy of Pt, near Pt on the Al site 1a", "the added resistivity in the dilute limit, in µΩ·cm per at.%, as a mean over directions": {"r²SCAN": 58.8, "PBEsol": 57.4, "RPBE": 57.1, "LAK": 59.8}, "the methods' range, as % of their mean": 5, "its energy less that of N beside a vacancy on the Al site 1a, which has the same atoms, eV": {"r²SCAN": -0.26, "PBEsol": -0.34, "RPBE": -0.14}, "that resistivity along each axis, in r²SCAN": {"a": 41.4, "c": 93.6}, "that resistivity from the small cell, in r²SCAN": {"relaxed": 60.3, "relaxed, with spin–orbit coupling": 68.3}, "the relaxed defect, in r²SCAN": {"nearest atoms' distances from it, Å (and those of their sites in the perfect crystal)": ["1 Al at 1.85 (1.83)", "1 Al at 1.94 (2.05)", "1 Al at 1.95 (2.34)", "1 Al at 1.98 (2.21)"], "largest move of a host atom, Å": 2.21, "distance from the site's middle, Å": 3.53, "its distance from the nearest site, which is Pt's, Å": 1.29, "host atoms that moved over 1 Å": ["Pt by 2.21 Å, to 0.52 Å from the nearest site, which is Al's"], "swelling of the crystal at a fixed number of sites, Å³, from the stress": -2.4, "Bader charge, e": -2.44, "host atoms' median Bader charges, e": {"Pt": -3.18}}, "search": {"starts": 10, "of which ended in this form": 1, "next lowest ends, in r²SCAN": [{"eV higher, in the large cell": 0.21, "nearest atoms": {"Al": 4}, "shortest distance, Å": 1.82}, {"eV higher, in the large cell": 0.26, "nearest atoms": {"Al": 3, "Pt": 1}, "shortest distance, Å": 1.84}]}}], "where it sits": {"about": "Each place's energy over the lowest one's, in eV, with any host atom that it replaces returned to the crystal. Vibrations are left out, and this doesn't say how much dissolves. Where a neighbour has filled the site, it's that site's atom that is returned, and the energy includes that antisite's, which can be nothing at a bound. Those of the lower pairs that have a displaced host atom are left out of all this, and can be the lowest near a bound. The energies depend on the host's chemical potentials, and are given at the two outer bounds, where one of its own point defects costs nothing. A compound that forms a second phase first can stop an eV or more short of either. A functional is left out if those defects lack it, or if in it they would form by themselves. A place that is lowest at both bounds is lowest at any composition, and otherwise these don't settle it.", "at the bound that is rich in Pt": {"as an extra atom that has pushed Pt off its site": {"r²SCAN": 0.0, "PBEsol": 0.0, "RPBE": 0.0}, "beside a vacancy on the Al site 1a": {"r²SCAN": 0.81, "PBEsol": 1.2, "RPBE": 0.59}, "at a vacancy of Pt, near Pt on the Al site 2d": {"r²SCAN": 0.33, "PBEsol": 0.53, "RPBE": 0.18}, "bound to a vacancy on the Pt site": {"r²SCAN": 0.6, "PBEsol": 0.55, "RPBE": 0.55}}, "at the bound that is rich in Al": {"as an extra atom that has pushed Pt off its site": {"r²SCAN": 2.0, "PBEsol": 1.7, "RPBE": 1.8}, "beside a vacancy on the Al site 1a": {"r²SCAN": 4.54, "PBEsol": 4.41, "RPBE": 3.96}, "at a vacancy of Pt, near Pt on the Al site 2d": {"r²SCAN": 4.07, "PBEsol": 3.74, "RPBE": 3.54}, "bound to a vacancy on the Pt site": {"r²SCAN": 0.0, "PBEsol": 0.0, "RPBE": 0.0}}, "halfway between those": {"as an extra atom that has pushed Pt off its site": {"r²SCAN": 0.7, "PBEsol": 0.58, "RPBE": 0.63}, "beside a vacancy on the Al site 1a": {"r²SCAN": 2.38, "PBEsol": 2.53, "RPBE": 2.0}, "at a vacancy of Pt, near Pt on the Al site 2d": {"r²SCAN": 1.9, "PBEsol": 1.86, "RPBE": 1.59}, "bound to a vacancy on the Pt site": {"r²SCAN": 0.0, "PBEsol": 0.0, "RPBE": 0.0}}}, "series": ["The resistivity of N between the sites in conductors for wiring", "The resistivity of foreign atoms between the sites of Pt2Al3", "The resistivity of N in place of an atom in conductors for wiring", "The resistivity of foreign atoms on the Al site 1a of Pt2Al3", "The resistivity of N paired with a vacancy or a displaced atom in conductors for wiring", "The resistivity of foreign atoms on the Pt site of Pt2Al3"], "structures, in r²SCAN": {"crystal": {"primitive vectors, Å": [[4.2111, 0.0, 0.0], [-2.1056, 3.6469, 0.0], [0.0, 0.0, 5.194]], "atoms, Å": ["Al 0 0 0", "Al 0 2.4313 3.3609", "Al 2.1056 1.2156 1.8331", "Pt 0 2.4313 0.8637", "Pt 2.1056 1.2156 4.3303"], "supercell, in primitive vectors": [[4, 2, -1], [-2, -4, -1], [-2, 2, -1]]}, "N as an extra atom that has pushed Pt off its site": {"place in the crystal, Å": [-9.373, 11.766, 3.456], "nearest atoms, from there": ["N 0 0 0", "Al 0.802 0.375 -1.637", "Al -1.187 1.493 -0.111", "Al -0.967 -0.645 1.545", "Al 0.785 -1.774 -0.055", "Pt 3.087 -0.859 -0.911", "Pt -1.195 1.638 -2.644", "Pt -1.209 1.652 2.643", "Pt -3.291 0.395 0.899", "Pt 0.94 -2.067 2.605", "Pt 0.977 -2.063 -2.603", "Al 0.933 2.783 1.919", "Pt -1.149 -3.215 0.891", "Al 2.962 -0.777 1.822", "Al 3.17 1.682 -0.041", "Al 0.914 0.378 3.506", "Al -3.292 0.395 -1.624", "Al -1.166 -0.826 -3.477", "Al -1.134 -3.258 -1.612", "Al -3.26 -2.03 -0.087", "Pt -1.12 3.965 0.859", "Pt 3.002 1.569 -2.511", "Pt 3.045 1.612 2.578", "Pt 0.944 0.388 -4.322", "Al -1.154 4.014 -1.624", "Pt 3.055 -3.214 0.843", "Al 0.934 2.82 -3.448"]}, "N beside a vacancy on the Al site 1a": {"place in the crystal, Å": [0.0, 0.0, 0.0], "nearest atoms, from there": ["N -1.145 0.661 -2.05", "Pt 2.107 -1.216 0.851", "Pt 0.005 2.45 0.864", "Pt -2.119 -1.23 0.864", "Pt 0.041 -2.505 -0.863", "Pt 2.19 1.217 -0.863", "Pt -2.351 1.357 -0.558", "Al -1.798 -1.093 -1.845", "Al 0.048 2.103 -1.845", "Al 2.047 1.182 1.791", "Al 0 -2.364 1.791", "Al 2.039 -1.177 -1.806", "Al -2.068 1.194 1.891", "Al 2.095 -1.21 3.344", "Al 0.003 2.422 3.359", "Al -2.096 -1.214 3.359", "Al 2.097 3.616 -0.02", "Al -2.083 -3.624 -0.02", "Al 0.03 -2.476 -3.378", "Al 2.159 1.212 -3.378", "Al 2.123 -3.652 0.015", "Al 4.224 -0.012 0.015", "Al -2.133 3.697 0.086", "Al -4.268 -0.002 0.086", "Al -2.089 1.206 -3.531", "Pt -4.195 -2.399 -0.883", "Pt -0.02 4.833 -0.883"]}, "N at a vacancy of Pt, near Pt on the Al site 2d": {"place of the site that lost its atom, Å": [0.0, 2.431, 3.361], "nearest atoms, from there": ["Pt -0.236 -0.136 0.029", "Pt 0.003 0.002 -2.643", "Pt 0.007 2.52 1.014", "Pt 2.185 -1.254 1.014", "Al -0.012 2.294 -1.47", "Al 1.981 -1.157 -1.47", "Pt 0.025 0.015 2.755", "Al -2.044 -1.18 -1.431", "Al -0.118 -2.268 1.671", "Al -2.023 1.032 1.671", "Al 2.082 1.202 1.752", "N -3.023 -1.745 0.078", "Al 2.108 1.217 -3.373", "Al -2.122 1.216 -3.393", "Al -0.008 -2.445 -3.393", "Al -2.274 -3.531 -0.031", "Al -4.195 -0.204 -0.031", "Al 2.089 3.647 0", "Al 4.203 -0.014 0", "Al -2.095 3.649 0.004", "Al 2.113 -3.639 0.004", "Al -2.105 -1.215 3.617", "Al 2.097 -1.207 3.688", "Al 0.003 2.42 3.688", "Pt -4.149 2.344 0.957", "Pt -0.044 -4.766 0.957", "Al -3.999 -2.309 1.637", "Pt -2.095 -3.665 -2.527", "Pt -4.221 0.018 -2.527", "Pt -2.085 -3.656 2.701", "Pt -4.208 0.022 2.701"]}, "N bound to a vacancy on the Pt site": {"place in the crystal, Å": [0.0, 2.431, 0.864], "nearest atoms, from there": ["N 0.737 0.426 0.886", "Al 1.821 1.052 -0.615", "Al 0.092 2.283 0.996", "Al 2.023 -1.062 0.996", "Al 0.084 0.049 2.579", "Al -2.076 1.2 -1.043", "Al 0.001 -2.397 -1.043", "Al 0.029 0.017 -2.638", "Al -2.269 -1.31 0.948", "Pt -2.096 -1.21 -1.69", "Pt 2.131 -1.24 -1.746", "Pt -0.008 2.465 -1.746", "Pt -2.065 3.562 0.022", "Pt 2.053 -3.569 0.022", "Pt -2.046 -1.181 3.388", "Pt 2.094 3.604 -0.017", "Pt 4.168 0.012 -0.017", "Pt -2.087 -3.642 -0.004", "Pt -4.198 0.014 -0.004", "Pt -0.004 2.467 3.514", "Pt 2.134 -1.237 3.514", "Al -2.094 -1.209 -4.21", "Al -2.078 3.627 2.5", "Al 2.102 -3.613 2.5", "Al 2.093 -1.214 -4.23", "Al -0.005 2.419 -4.23"]}, "N at a vacancy of Pt, near Pt on the Al site 1a": {"place of the site that lost its atom, Å": [0.0, 0.0, 0.0], "nearest atoms, from there": ["Pt 0.24 0.113 -0.444", "Pt -2.072 -1.217 0.873", "Pt -0.043 2.483 0.885", "Pt 2.15 -1.264 0.891", "Pt -2.166 1.275 -0.869", "Pt -0.014 -2.555 -0.855", "Al 2.02 1.191 1.722", "Al -2.001 -1.145 -1.799", "Al 0.222 2.304 -1.814", "Al 2 -1.263 -1.765", "Al -2.075 1.195 1.82", "Al 0.015 -2.41 1.831", "N 2.189 2.122 -1.775", "Al 2.121 3.347 -0.263", "Al -2.088 -1.21 3.363", "Al 0.003 2.431 3.358", "Al 2.114 -1.216 3.363", "Al -2.104 1.257 -3.355", "Al -0.011 -2.477 -3.36", "Al -4.183 0.013 -0.009", "Al 4.187 0.009 0.203", "Al -2.11 -3.661 0.009", "Al -2.112 3.674 -0.022", "Al 2.117 -3.681 0.023", "Al 2.14 1.326 -3.448", "Pt 2.105 -1.146 -4.246", "Pt 0.031 4.829 -0.867", "Pt 4.236 2.434 0.884", "Al 4.093 2.461 -1.866", "Pt 4.265 2.456 -4.392"]}}, "run_times": ["r²SCAN relaxation of the perfect crystal in our DFT code (5 atoms): 20 s on 8 vCPUs (Intel Xeon).", "r²SCAN relaxations from several starts, without symmetry, in our DFT code, 8 runs (90 to 91 atoms): 420 to 4,396 s each on 16 vCPUs (AMD EPYC, AMD EPYC 9755, Intel Xeon, Intel Xeon 6975P-C).", "r²SCAN relaxation in our DFT code, 9 runs (180 to 181 atoms): 353 to 882 s each on 16 vCPUs (AMD EPYC, Intel Xeon, Intel Xeon 6975P-C, Intel Xeon Platinum 8124M).", "r²SCAN search for lower electronic states in our DFT code, 5 runs (90 to 91 atoms): 329 to 1,218 s each on 16 vCPUs (AMD EPYC, Intel Xeon, Intel Xeon 6975P-C).", "PBEsol stresses of the perfect crystal, for its volume, in our DFT code (5 atoms): 37 s on 8 vCPUs (AMD EPYC).", "PBEsol search for lower electronic states in our DFT code, 5 runs (90 to 91 atoms): 164 to 607 s each on 16 vCPUs (AMD EPYC, Intel Xeon).", "RPBE stresses of the perfect crystal, for its volume, in our DFT code (5 atoms): 38 s on 8 vCPUs (AMD EPYC).", "RPBE search for lower electronic states in our DFT code, 5 runs (90 to 91 atoms): 209 to 515 s each on 16 vCPUs (AMD EPYC, Intel Xeon).", "r²SCAN residual resistivity in our DFT code, 12 runs (90 to 181 atoms): 138 to 852 s each on 16 vCPUs (AMD EPYC, AMD EPYC 9755, AMD EPYC 9R45, Intel Xeon, Intel Xeon 6975P-C).", "PBEsol residual resistivity in our DFT code, in which at least one calculation stopped for want of memory, 2 runs: 422 to 483 s each on 16 vCPUs (Intel Xeon).", "PBEsol residual resistivity in our DFT code, 2 runs (180 to 181 atoms): 21 to 23 s each on one H100.", "RPBE residual resistivity in our DFT code, 4 runs (180 to 181 atoms): 244 to 569 s each on 16 vCPUs (AMD EPYC, AMD EPYC 9R45, Intel Xeon).", "LAK stresses of the perfect crystal, for its volume, in our DFT code (5 atoms): 61 s on 8 vCPUs (AMD EPYC).", "LAK residual resistivity in our DFT code, in which at least one calculation stopped for want of memory, 2 runs: 584 to 643 s each on 16 vCPUs (Intel Xeon).", "LAK residual resistivity in our DFT code, 2 runs (180 to 181 atoms): 29 to 30 s each on one H100.", "r²SCAN+SOC residual resistivity in our DFT code, in which at least one calculation stopped for want of memory, 5 runs: 209 to 1,301 s each on 16 vCPUs (Intel Xeon, Intel Xeon 6975P-C).", "r²SCAN+SOC residual resistivity in our DFT code, 5 runs (90 to 91 atoms): 38 to 50 s each on one H100.", "r²SCAN single point on the perfect supercell in our DFT code, 2 runs (90 to 180 atoms): 27 to 42 s each on 16 vCPUs (AMD EPYC).", "PBEsol single point on the perfect supercell in our DFT code (180 atoms): 39 s on 16 vCPUs (AMD EPYC).", "RPBE single point on the perfect supercell in our DFT code (180 atoms): 35 s on 16 vCPUs (AMD EPYC).", "r²SCAN stresses of the perfect crystal, for its volume, in our DFT code (5 atoms): 45 s on 8 vCPUs (AMD EPYC).", "PBEsol residual resistivity in our DFT code, 3 runs (180 atoms): 220 to 865 s each on 16 vCPUs (AMD EPYC, Intel Xeon, Intel Xeon Platinum 8488C).", "LAK residual resistivity in our DFT code, 3 runs (180 atoms): 319 to 992 s each on 16 vCPUs (AMD EPYC 9R45, Intel Xeon, Intel Xeon 6975P-C).", "RPBE residual resistivity in our DFT code, in which at least one calculation stopped for want of memory: 446 s on 16 vCPUs (Intel Xeon).", "RPBE residual resistivity in our DFT code (180 atoms): 24 s on one H100."]}